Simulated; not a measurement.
{"formula": "LuCuO2", "space_group": "P6_3/mmc", "property": "Seebeck coefficient against doping and temperature", "of": {"carriers": "electrons"}, "method": {"name": "Boltzmann equation at a constant relaxation time, on r²SCAN's bands with spin–orbit coupling", "program": "Our DFT code and BoltzTraP2 26.3.1", "known_error": "In our only tests with gaps over 1 eV in r²SCAN, on three oxides and TiCoSb, whose gaps reach 2.2 eV, it fell short of all 14 measured coefficients, typically by a third. Our checks add no k-points between the lines that a note describes, so a value can occasionally be off by several times what they show, above all where many bands cross near an edge, as in a supercell."}, "notes": ["Each mass is that of one parabolic band with as many electrons and the same conductivity or Seebeck coefficient.", "The values without an axis are for grains of all orientations side by side.", "While one sign of carrier conducts, the coefficient depends on how the relaxation time changes with energy, and not on its length. The second set of values has scattering in proportion to the density of states, which in doped crystals missed measurements by more, nearly always falling short, and sometimes had the wrong sign.", "Doping only moves the Fermi level in the static crystal's bands, which is crude at 10²¹ per cm³. Phonon drag and polarons are left out, and whether the crystal can be so doped or so heated isn't calculated.", "The remaining notes are on the crystal's structure and ground state.", "r²SCAN binds monovalent Cu in oxides too weakly against divalent Cu and the metal, by about 0.1 eV for each Cu atom in our test against measurement. So it makes Cu₂O unstable against CuO and Cu, though the real one is stable.", "r²SCAN puts Cu's and Ag's filled d levels too high, so such a compound's gap is typically 0.8 to 1.5 eV too narrow, and can close."], "caution": "Some of these results are doubtful; see the notes after them.", "values": {"net_doping_per_cm3": [1e+18, 1e+19, 1e+20, 1e+21], "seebeck_coefficient_microvolt_per_K": {"300 K": [-452, -258, -96, -53], "600 K": [-554, -358, -180, -96], "900 K": [-636, -440, -256, -133]}, "seebeck_coefficient_with_scattering_by_density_of_states_microvolt_per_K": {"300 K": [-404, -213, null, -3], "600 K": [-490, -293, -112, null], "900 K": [-543, -346, -156, -18]}, "seebeck_coefficient_by_axis_microvolt_per_K": {"a": {"300 K": [-451, -257, -96, -57], "600 K": [-554, -358, -182, -100], "900 K": [-639, -442, -259, -134]}, "c": {"300 K": [-453, null, null, null], "600 K": [-553, -357, -178, null], "900 K": [-633, -436, -252, null]}}, "conductivity_over_relaxation_time_1e18_per_ohm_m_s": {"300 K": [0.04, 0.39, 3.8, 30], "600 K": [0.037, 0.37, 3.6, 29], "900 K": [0.034, 0.34, 3.2, 26]}, "conductivity_over_relaxation_time_by_axis_1e18_per_ohm_m_s": {"a": {"300 K": [0.03, 0.3, 2.9, 25], "600 K": [0.029, 0.28, 2.7, 23], "900 K": [0.026, 0.26, 2.5, 21]}, "c": {"300 K": [0.058, null, 5.6, null], "600 K": [0.055, 0.55, 5.3, null], "900 K": [0.049, 0.49, 4.7, null]}}, "fermi_level_above_the_conduction_band_bottom_eV": {"300 K": [-0.07, -0.01, 0.1, 0.34], "600 K": [-0.2, -0.08, 0.07, 0.32], "900 K": [-0.36, -0.18, 0.02, 0.29]}, "conductivity_mass_in_electron_masses": {"300 K": [0.71, 0.72, 0.75, 0.93], "600 K": [0.76, 0.76, 0.79, 0.98], "900 K": [0.83, 0.84, 0.87, 1.1]}, "seebeck_mass_in_electron_masses": {"300 K": [0.72, 0.73, 0.74, 1.8], "600 K": [0.8, 0.8, 0.87, 1.7], "900 K": [1.0, 1.0, 1.1, 1.7]}, "highest_power_factor_over_relaxation_time_1e10_W_per_m_K2_s": {"300 K": null, "600 K": 27, "900 K": 47}, "doping_at_that_power_factor_per_cm3": {"300 K": null, "600 K": 1e+21, "900 K": 1e+21}, "seebeck_coefficient_at_that_power_factor_microvolt_per_K": {"300 K": null, "600 K": -96, "900 K": -133}, "with_a_coefficient_of_at_least_100_microvolt_per_K": {"highest_power_factor_over_relaxation_time_1e10_W_per_m_K2_s": {"300 K": 3.7, "600 K": null}, "doping_at_that_power_factor_per_cm3": {"300 K": 5e+19, "600 K": null}, "seebeck_coefficient_at_that_power_factor_microvolt_per_K": {"300 K": -132, "600 K": null}}, "gap_of_these_bands_eV": 2.73}, "structure": {"cell": {"a": 3.427, "c": 11.379}, "sites": [["Lu", "2a", 0, 0, 0], ["Cu", "2c", "1/3", "2/3", 0.25], ["O", "4f", "1/3", "2/3", 0.0905]], "relaxed_in": "r²SCAN", "starting_structure": "a calculated one from the Alexandria database"}, "ground_state": {"method": "r²SCAN", "program": "our DFT code", "energy_above_hull_meV_per_atom": 31, "magnetic_order": "none"}, "notes_on_the_results": {"notes": ["The bands have a gap of 2.73 eV, against a gap of 2.76 eV without spin–orbit coupling.", "Within 0.3 eV of their bottom, the conduction bands have minima at Γ (one valley) and at M (3 valleys, 0.26 eV higher). Valleys with a barrier of under 15 meV between them count as one. Where two bands cross, the interpolation can make the crossing look like a valley.", "The sums count the calculated bands' states within 1.2 eV of the band edges, with BoltzTraP2's limit on the Fermi function's argument (fd._FD_XMAX) set to 60. For the second set, our script finds the mean squared velocity at each energy in bins of 0.005 meV, on up to eight randomly shifted k-meshes.", "BoltzTraP2 interpolated the bands from 279 k-points that symmetry leaves distinct, and misses further points near the edges by about 1 meV. The crystal's lattice planes lie up to 11.4 Å apart, so each k-point near a band edge was put on a line of 16 across the zone, at right angles to those planes. As a check, the sums were repeated with lines of half as many, and with a Fourier series that is smoother from one line to the next, each time with other random shifts. That changes the given tables of Seebeck coefficients and conductivities by 5% or less, with a coefficient's size taken as at least 86 μV/K and at most 500. Any that it changes by over 5%, or doesn't give, is null, as is an axis's coefficient wherever its conductivity is. So is any mass or power factor that rests on one, or itself changes by over 10%, or whose best doping isn't settled.", "The highest power factor is sought among the dopings of 10¹⁷ to 10²¹ per cm³ that give the coefficient the carriers' own sign, and leave the Fermi level within 0.5 eV of the gap. At 600 and 900 K it is still rising at one of those limits. At 600 K its coefficient is under 100 μV/K in size, so the carriers' own conduction of heat would leave a poor thermoelectric.", "The remaining notes are on the crystal's structure and ground state.", "An estimate puts this formula's other structure higher. It rests on a stored DFT result in VASP's r²SCAN, shifted by a fit to the scale of our DFT code's r²SCAN. Only the shift depends on a structure that a learned potential relaxed."]}, "run_times": {"this_property": ["Our DFT code, r²SCAN+SOC single point with band energies, 2 runs (8 atoms, 98 k-points): 10 s (bands at 48 k-points) and 18 s (bands at 117 k-points) on 16 vCPUs (AMD EPYC).", "Our DFT code, r²SCAN+SOC single point with band energies (8 atoms, 98 k-points, bands at 160 k-points): 2.1 min on 4 vCPUs (Intel Xeon).", "BoltzTraP2, band interpolation and Boltzmann transport, 3 runs (8 atoms, 10 bands): from 50 s (155 irreducible k-points) to 85 s (279 irreducible k-points) on 4 vCPUs (AMD EPYC), summing to 3.1 min.", "BoltzTraP2, band interpolation and search for valleys (8 atoms, 10 bands, 125 irreducible k-points): 2 s on 4 vCPUs (Intel Xeon).", "Together these used 29 vCPU-minutes."]}}